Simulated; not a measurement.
{"formula": "Sc11Ir4Al9", "space_group": "Cmmm", "property": "relaxed structure and formation energy", "method": {"name": "r²SCAN", "program": "dft", "known_error": "On alloys and other crystals with few anions or none in our tests, it missed measured formation enthalpies by 0.05 eV per atom and volumes by 1.5% on average. Its competing phases and elements may have used any of our builds. Put on one zero, their energies agreed within 0.13 meV per atom in nine of ten, but about one magnetic run in fifty ended in another state."}, "notes": ["A learned potential took the relaxation's first steps, and DFT finished it. No distortion of lower symmetry was looked for, except any that an order of spins or orbitals brings, so the crystal may be unstable against one.", "The values with spin–orbit coupling rest on a further run, with no atom moved. All the others leave it out.", "The hull is built from a list of measured and predicted phases of these elements, in the same method. Most of those were relaxed by a learned potential and then loosely by DFT, which in a few left the potential's cell as it was.", "In our tests the cohesive energies of 22 transition metals missed by 0.4 eV per atom on average, and a compound carries its elements' errors in proportion.", "The states at the Fermi level are averaged over about 0.1 eV.", "A label such as Sc1 counts that element's sites, in the structure's order.", "The formation energy is relative to hcp Sc (ferromagnetic in r²SCAN, unlike the real metal; the moments lower that metal by about 40 meV per Sc atom), fcc Ir and fcc Al.", "Our list of phases has no other structure of this formula, so none was compared."], "values": {"formation_energy_eV_per_atom": -0.73, "energy_above_hull_meV_per_atom": 53, "cohesive_energy_eV_per_atom": 5.11, "band_gap_eV": 0.0, "states_at_fermi_level_per_eV_per_atom": 0.44, "unenhanced_sommerfeld_coefficient_mJ_per_K2_per_mol_of_atoms": 1.04, "density_g_per_cm3": 5.56, "volume_Å3_per_atom": 18.73, "magnetic_order": "none", "formation_energy_with_spin_orbit_eV_per_atom": -0.724, "band_gap_with_spin_orbit_eV": 0.0, "states_at_fermi_level_with_spin_orbit_per_eV_per_atom": 0.43, "dimensions_of_bonding": 3, "is_polar": false, "nearest_neighbours_Å": {"Sc–Ir": 2.61, "Ir–Al": 2.73, "Sc–Al": 2.93}, "neighbours": {"Sc1": "8 Al at 2.94 Å and 4 Sc (2 at 3.24 and 2 at 3.30 Å) [cuboctahedron]", "Sc2": "4 Ir at 2.71 Å, 6 Al (4 at 3.07 and 2 at 3.08 Å) and 2 Sc at 3.24 Å", "Sc3": "8 Al (4 at 3.04 and 4 at 3.18 Å) and 5 Sc (2 at 3.19, 2 at 3.24 and 1 at 3.30 Å)", "Sc4": "4 Ir at 2.73 Å, 6 Al at 3.04 Å and 2 Sc at 3.24 Å", "Sc5": "2 Ir at 2.61 Å (77° apart), 6 Al (2 at 2.93, 2 at 3.00 and 2 at 3.08 Å) and 4 Sc (1 at 3.12, 1 at 3.19 and 2 at 3.24 Å)", "Ir": "6 Sc (2 at 2.61, 2 at 2.71 and 2 at 2.73 Å) and 3 Al (1 at 2.73, 1 at 2.74 and 1 at 3.02 Å)", "Al1": "4 Ir at 3.02 Å, 8 Sc (4 at 3.04 and 4 at 3.08 Å) and 2 Al at 3.24 Å", "Al2 and Al3": "1 Ir at 2.73 to 2.74 Å, 3 Al (1 at 2.76 to 2.86 and 2 at 3.24 Å) and 8 Sc at 2.93 to 3.18 Å [anticuboctahedron]"}, "shortest_distances_of_other_pairs_Å": {"Ir–Ir": 3.24}, "lowest_mixture_of_other_formulas": [{"formula": "Sc6Ir5Al7", "space_group": "P6_3/mcm", "share_of_atoms": 0.562, "formation_energy_eV_per_atom": -1.045, "structure_is_from": "OQMD"}, {"formula": "Sc2Al", "space_group": "P6_3/mmc", "share_of_atoms": 0.375, "formation_energy_eV_per_atom": -0.376, "structure_is_from": "the Materials Project"}, {"formula": "Sc2IrAl3", "space_group": "P6_3/mmc", "share_of_atoms": 0.062, "formation_energy_eV_per_atom": -0.87, "structure_is_from": "OQMD"}], "energy_above_that_mixture_meV_per_atom": 53}, "structure": {"cell": {"a": 13.582, "b": 20.45, "c": 3.237}, "sites": [["Sc", "2a", 0, 0, 0], ["Sc", "4g", 0.3073, 0, 0], ["Sc", "4i", 0, 0.1612, 0], ["Sc", "4i", 0, 0.3741, 0], ["Sc", "8p", 0.2344, 0.1745, 0], ["Ir", "8q", 0.1588, 0.3963, 0.5], ["Al", "2c", 0.5, 0, 0.5], ["Al", "8q", 0.1017, 0.2676, 0.5], ["Al", "8q", 0.147, 0.0699, 0.5]], "relaxed_in": "r²SCAN", "before_relaxation": {"source": "a calculated one from the Alexandria database", "space_group": "Cmmm", "cell": {"a": 13.525, "b": 20.335, "c": 3.301}, "sites": [["Sc", "2a", 0, 0, 0], ["Sc", "4g", 0.3059, 0, 0], ["Sc", "4i", 0, 0.1622, 0], ["Sc", "4i", 0, 0.3731, 0], ["Sc", "8p", 0.2354, 0.1741, 0], ["Ir", "8q", 0.1577, 0.397, 0.5], ["Al", "2c", 0.5, 0, 0.5], ["Al", "8q", 0.1028, 0.2668, 0.5], ["Al", "8q", 0.1453, 0.0706, 0.5]]}}, "notes_on_the_results": {"notes": ["No lower state came from starting with parallel or opposed spins."]}, "run_times": {"relaxation_and_ground_state": ["The learned potential PET-MAD, first guess at the structure, which DFT may not use (24 atoms): 10 s on 4 vCPUs (AMD EPYC).", "r²SCAN single point, 3 runs (24 atoms): from 19 s (72 k-points, light settings) to 43 s (24 k-points, spin-polarised) on 4 vCPUs (Intel Xeon), summing to 87 s.", "r²SCAN single point, 10 runs: from 9 s (24 atoms, 72 k-points, spin-polarised, light settings) to 34 s (48 atoms, 40 k-points, spin-polarised, light settings) on 16 vCPUs, summing to 3.3 min.", "r²SCAN relaxation, 2 runs (24 atoms): 28 s (108 k-points, 5 steps) and 33 s (192 k-points, 4 steps) on 16 vCPUs (Intel Xeon).", "r²SCAN single point with band energies (24 atoms, 108 k-points, bands at 120 k-points): 65 s on 16 vCPUs (Intel Xeon).", "r²SCAN single point with density of states (24 atoms, 81 k-points, 648-point k-mesh for the density of states): 25 s on 16 vCPUs (Intel Xeon).", "r²SCAN+SOC single point with density of states (24 atoms, 81 k-points, 648-point k-mesh for the density of states): 57 s on 16 vCPUs (AMD EPYC).", "Together these used 1.9 vCPU-hours."]}}